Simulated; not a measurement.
{"formula": "DyAg5F8", "space_group": "I-4", "property": "effective masses", "method": {"name": "r²SCAN without spin–orbit coupling or phonons, as the bare bands' conductivity masses, averaged over each edge's carriers at 300 K", "program": "Our DFT code and BoltzTraP2 26.3.1"}, "notes": ["A carrier's mass is the harmonic mean over directions.", "The distance to the next band is the least at one k-point, among the states within 0.1 eV of the edge.", "Real 4f levels, which are left out, can lie within the gap, and then take the place of a band edge.", "Values are capped at 50 mₑ. A heavier mass is only rough, and the interpolation's noise can make it far too light.", "Coordinates of k are in the reciprocal axes of the conventional cell.", "The remaining notes are on the crystal's structure and ground state.", "Dy is calculated as trivalent, with its 4f electrons held in the core, so their moment and levels are left out. Its PAW file is pslibrary's, regenerated with an added f projector that was set by agreement with VASP.", "r²SCAN puts Cu's and Ag's filled d levels too high, so such a compound's gap is typically 1 to 2 eV too narrow, and can close."], "caution": "Some of these results are doubtful; see the notes after them.", "structure": {"cell": {"a": 7.219, "c": 7.278}, "sites": [["Ag", "2a", 0, 0, 0], ["Ag", "8g", 0.0916, 0.2504, 0.6672], ["Dy", "2c", 0, 0.5, 0.25], ["F", "8g", 0.0491, 0.3242, 0.9924], ["F", "8g", 0.0708, 0.2098, 0.3354]], "relaxed_in": "r²SCAN", "starting_structure": "a calculated one from the Alexandria database"}, "values": {"electron_mass_mₑ": 0.5, "electron_masses_by_direction_mₑ": {"in the ab plane": 0.52, "along c": 0.46}, "electron_density_of_states_mass_mₑ": 0.49, "effective_density_of_conduction_states_at_300_K_per_cm3": 8.7e+18, "conduction_bottom_at": "Γ", "distance_to_the_next_conduction_band_eV": 4.27, "hole_mass_mₑ": 6.3, "hole_masses_by_direction_mₑ": {"in the ab plane": 4.2, "along c": "over 50"}, "hole_density_of_states_mass_mₑ": 11, "effective_density_of_valence_states_at_300_K_per_cm3": 9.2e+20, "valence_top_at": "zone-boundary point k = (0.5, 0.5, 0)", "distance_to_the_next_valence_band_eV": 0.31}, "ground_state": {"method": "r²SCAN", "program": "our DFT code", "energy_above_hull_meV_per_atom": 12, "magnetic_order_without_4f_moments": "none"}, "notes_on_the_results": {"notes": ["Holes, whose edge lies at the zone-boundary point k = (0.5, 0.5, 0): 4.22 mₑ in the ab plane and 170 along c, with a harmonic mean of 6.26. Their density-of-states mass, with all bands and valleys, is 11.0 mₑ. At the edge's own wavevector, the next band lies 0.48 eV lower. Among the states within 0.1 eV of the edge, that vertical distance falls to about 0.31 eV.", "The gap of these bands, 1.19 eV, is well under HSE06's, 2.56, so their edges may be other states than the real ones, or have other shapes.", "The remaining notes are on the crystal's structure and ground state.", "The crystal's relaxation moved far from the starting structure."], "on_the_method": {"known_error": "We have no test on bands as narrow as its holes', whose masses depend strongly on the functional, and whose real carriers often hop as small polarons."}}, "run_times": {"this_property": ["Our DFT code, r²SCAN single point with band energies, 3 runs (14 atoms, 4×4×4 k-mesh): from 24 s (bands at 24 k-points) to 48 s (bands at 75 k-points) on 4 vCPUs (Intel Xeon), summing to 98 s.", "Our DFT code, r²SCAN single point with band energies, 3 runs (14 atoms, 4×4×4 k-mesh): from 9 s (bands at 206 k-points) to 44 s (bands at 320 k-points) on 16 vCPUs, summing to 97 s.", "BoltzTraP2, band interpolation and Boltzmann transport (14 atoms, 5 bands, 307 irreducible k-points): 13 s on 4 vCPUs (Intel Xeon).", "Together these used 33 vCPU-minutes."]}}